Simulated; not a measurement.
{"formula": "Rb2BaCeS4", "space_group": "Imma", "property": "Bader charges", "method": {"name": "r²SCAN+rVV10, with Bader's analysis of the density", "program": "our DFT code", "known_error": "In our tests on over 100 crystals, our DFT code's and VASP's mean charges of an element differed by 0.01 e in the median, and by about 0.3 e at most, in perchlorates, where our DFT code's match a calculation with all the electrons."}, "notes": ["A Bader charge is not an oxidation state: in a salt it's usually smaller, and in an alloy it also counts how the atoms share the space.", "Our own script averages the atoms' charges, and gives any maximum of the density on a bond between two like atoms of a non-metal or metalloid to those atoms.", "The remaining notes are on the crystal's structure and ground state.", "r²SCAN leaves the 4f electron of trivalent Ce at the Fermi level, which can make an insulator a metal. A partly filled 4f shell has several states in r²SCAN, and a calculation can end in one that is up to 0.1 eV per atom above the lowest."], "caution": "The crystal's structure or ground state is in some doubt; see the notes after the results.", "structure": {"cell": {"a": 8.61, "b": 9.129, "c": 12.58}, "sites": [["Rb", "4a", 0, 0, 0], ["Rb", "4c", 0.25, 0.25, 0.25], ["Ba", "4b", 0, 0, 0.5], ["Ce", "4d", 0.25, 0.25, 0.75], ["S", "8h", 0, 0.0487, 0.746], ["S", "8i", 0.2394, 0.25, 0.5355]], "relaxed_in": "r²SCAN+rVV10", "starting_structure": "a calculated one from the Alexandria database"}, "values": {"mean_charges_e": {"Rb": 0.8, "Ba": 1.45, "Ce": 1.98, "S": -1.26}, "mean_basin_volumes_Å3": {"Rb": 28.7, "Ba": 27.5, "Ce": 19.4, "S": 35.6}}, "ground_state": {"method": "r²SCAN+rVV10", "program": "our DFT code", "energy_above_hull_meV_per_atom": 25, "magnetic_order": "none"}, "notes_on_the_results": {"notes": ["The remaining notes are on the crystal's structure and ground state.", "At its size, the gap in r²SCAN+rVV10 is typically 20 to 40% too narrow, by our tests, and can be under half the real one.", "Its Ce comes out tetravalent, with no moment, which is doubtful in a compound without N, O, F or Cl: in our tests Ce was trivalent in all 30 such compounds that had a gap and a measured structure, though most of their formulas ask for that. So the real crystal, if it exists, may have moments on Ce, and then a narrower gap or none, whatever the method's usual error."]}, "run_times": {"this_property": ["Our DFT code, r²SCAN+rVV10 single point with Bader charges (16 atoms, 72 k-points): 3.4 min on 4 vCPUs (Intel Xeon)."]}}